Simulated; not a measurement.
{"formula": "Tm2Pd2Pb", "space_group": "P4/mbm", "property": "electron–phonon coupling and superconductivity", "method": {"name": "Harmonic phonons and their coupling to the electrons by linear response in r²SCAN, without spin–orbit coupling, and then the isotropic Eliashberg equations, with an assumed μ* of 0.13, the conventional value (arXiv:cond-mat/9604124), which we take at the phonons' root mean square energy", "program": "our DFT code", "known_error": "In our tests on 39 superconductors it gave 0.3 to 5.5 times the measured transition temperature, and typically 1.3 times, on 20 its λ was typically 1.5 times the value inferred from experiment, and a few metals that hardly superconduct, or don't, got transitions of up to 12 K, but no crystal in those tests has 4f moments."}, "notes": ["The mesh of phonons stands for a supercell 13 Å wide. The electrons' smearing of 0.4 eV, with which the phonons were calculated, can hide a weak charge-density wave. For the sums over the Fermi surface, the phonons and their coupling were interpolated onto a much denser mesh.", "A transition temperature of zero means that none was found down to 0.1 K.", "Our own script gets the gap at 0 K, which is Δ and not 2Δ, from the isotropic transition by Mitrović's fit, the coherence length from that gap, and the penetration depth from λ and the plasma energy, as means over directions for a crystal without defects.", "The remaining notes are on the crystal's structure and ground state.", "Tm is calculated as trivalent, with its 4f electrons held in the core, so their moment and levels are left out. Its PAW file is pslibrary's, regenerated with an added f projector that was set by agreement with VASP.", "The ground state's values with spin–orbit coupling are our DFT code's without it, plus the changes that VASP finds in r²SCAN, since our DFT code can't add it with our PAW files that hold 4f electrons in the core."], "caution": "Some of these results are doubtful; see the notes after them.", "structure": {"cell": {"a": 7.768, "c": 3.555}, "sites": [["Tm", "4g", 0.1706, 0.6706, 0], ["Pd", "4h", 0.374, 0.874, 0.5], ["Pb", "2b", 0, 0, 0.5]], "relaxed_in": "r²SCAN", "starting_structure": "a measured one from the Crystallography Open Database"}, "values": {"electron_phonon_coupling_lambda": 0.4, "lambda_by_the_element_that_moves": {"Tm": 0.17, "Pd": 0.13, "Pb": 0.1}, "three_lowest_branches_share_of_lambda_percent": 22, "most_strongly_coupled_share_of_the_zone_that_gives_half_of_lambda_percent": 44, "superconducting_temperature_without_4f_moments_K": 0.16, "superconducting_temperature_at_other_mu_star_without_4f_moments_K": {"0.10": 0.38, "0.16": 0}, "superconducting_temperature_anisotropic_without_4f_moments_K": 0.23, "superconducting_temperature_by_mcmillans_formula_without_4f_moments_K": 0.19, "superconducting_temperature_by_allen_and_dynes_formula_without_4f_moments_K": 0.19, "superconducting_gap_without_4f_moments_meV": 0.024, "london_penetration_depth_without_4f_moments_nm": 51, "coherence_length_without_4f_moments_nm": 3700, "sommerfeld_coefficient_with_phonon_enhancement_mJ_per_K2_per_mol_of_formula_units": 7.8, "states_of_both_spins_at_fermi_level_per_eV_per_atom": 0.47, "plasma_energy_eV": 4.6, "root_mean_square_fermi_speed_1e6_m_per_s": 0.61, "coupling_weighted_logarithmic_mean_phonon_energy_meV": 8.2, "coupling_weighted_root_mean_square_phonon_energy_meV": 9.9, "lambda_times_mean_square_phonon_energy_meV2": 40, "phonon_energy_below_which_half_of_lambda_lies_meV": 8.9, "highest_phonon_energy_meV": 21}, "ground_state": {"method": "r²SCAN", "program": "our DFT code", "energy_above_hull_meV_per_atom": 0, "magnetic_order_without_4f_moments": "none"}, "notes_on_the_results": {"notes": ["The anisotropic transition temperature is from equations that let the gap vary over the Fermi surface, and follow the density of states away from the Fermi level. At a quarter of that temperature, the middle 90% of the states at the Fermi level have gaps of 0.022 to 0.050 meV, a spread of 93% of their mean. With a transition under 1 K, that spread is unsure, and isn't among the values.", "With an eighth of the points on the mesh for the Fermi surface, λ comes out within 1%, and the transition within 0.1 K. The full mesh's density of states is within 3% of the converged one. The phonons' own mesh wasn't refined. At q = (0.5, 0, 0) and q = (0.5, 0, 0.5) in the reciprocal axes of the cell that is given, where a distortion would double the primitive cell, the phonons are merely interpolated, so an instability there could be missed.", "Spin fluctuations are left out, and if they are strong here they would lower the transition, or remove it. The 4f moments of Tm, which would break the pairs and could remove any transition, are left out. Spin–orbit coupling is left out, which may matter with Pb.", "The remaining notes are on the crystal's structure and ground state.", "Learned potentials relaxed some other structures of this formula and put them higher, and DFT didn't calculate them, so one may still be lower."]}, "run_times": {"this_property": ["Our DFT code, r²SCAN single point, 2 runs (10 atoms): 11 s (63 k-points) and 28 s (400 k-points) on 4 vCPUs (Intel Xeon).", "Our DFT code, r²SCAN relaxation (10 atoms, 192 k-points, 2 steps): 11 s on 16 vCPUs (Intel Xeon).", "Our DFT code, r²SCAN DFPT electron–phonon coupling with its ground state, Boltzmann resistivity and Eliashberg equations (10 atoms, 216 k-points, 8-point q-mesh, 4,096-point fine k- and q-mesh): 86 min on 60 vCPUs (Intel Xeon).", "Together these used 86 vCPU-hours."]}}